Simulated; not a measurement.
{"formula": "MgSiO3", "space_group": "C2/c", "property": "core-level shift in X-ray photoemission", "of": {"line": "Si 2p", "reference": "silicon, in space group 227"}, "method": {"name": "r²SCAN without spin–orbit coupling, with a core electron taken out of one atom in a supercell of 60 atoms, and the valence electrons relaxed (ΔSCF). Our own script subtracts the reference crystal's result", "program": "VASP 6.6.1, with our DFT code and pydefect 0.10.1 for a charged supercell's images", "known_error": "In our tests on 16 lines of oxides with a gap, 11 shifts were 0.4 to 1.5 eV above the measured ones, by 1.1 on average, and the others, which were Ti's and those of the narrow-gap Bi₂O₂Se, were up to 0.8 below them."}, "notes": ["The hole leaves the supercell charged. The screening part includes a correction of +0.87 eV for its periodic images, with the electrons' permittivity of 2.8 that our DFT code gives in r²SCAN.", "Where Si is bonded to oxygen or fluorine, as here, its line is less sure than usual. In our tests on oxides, a second code's shifts differed from VASP's by 0.3 to 0.5 eV.", "Counted from the valence band's top, as the known error's measurements of such crystals are too, a shift tells as much of that top as of the atom's charge. Counted from the Fermi level, as most spectra are, the line would lie higher by up to that top's real distance from the conduction band. The top is r²SCAN's, whose error differs between kinds of state, so a small shift between two crystals with unlike tops may be the functional's.", "The reference is counted from its valence band's top, so the shift is higher than it would be from its Fermi level, by up to its gap. The reference's hole is corrected for its periodic images, and that is subtracted with it.", "A positive shift is a higher binding energy than the reference's. The initial-state part is from the level's depth in the ground state, and the screening part is positive where the hole is screened less well than in the reference. Satellites, vibrations and surfaces are left out.", "The level's depth is from the crystal's own cell, and the screening part from two runs of the supercell with the same settings, with the hole and without. There the hole's atom is a species of its own, and the others may have softer PAW files.", "The reference was calculated at its measured structure.", "The remaining notes are on the crystal's structure and ground state.", "A real form can lie above another if it is made at high pressure or temperature. DFT can also misrank two forms, as r²SCAN puts rutile above anatase, and hcp Co above bcc.", "The gap in r²SCAN is typically 20 to 30% too narrow, by our tests."], "values": {"binding_energy_from_the_valence_band_top_eV": 100.05, "binding_energy_shift_eV": 1.26, "initial_state_part_eV": -1.16, "screening_part_eV": 2.42, "counted_from": "the valence band's top", "reference_counted_from": "the valence band's top"}, "structure": {"cell": {"a": 9.39, "b": 8.818, "c": 4.993, "beta": 102.45}, "sites": [["Mg", "4e", 0, 0.0958, 0.25], ["Mg", "4e", 0, 0.7286, 0.25], ["Si", "8f", 0.2017, 0.4095, 0.2853], ["O", "8f", 0.1211, 0.2656, 0.1322], ["O", "8f", 0.1218, 0.0916, 0.6408], ["O", "8f", 0.1469, 0.4419, 0.5785]], "relaxed_in": "r²SCAN", "starting_structure": "a calculated one from the Materials Project"}, "ground_state": {"method": "r²SCAN", "program": "our DFT code", "energy_above_hull_meV_per_atom": 9, "magnetic_order": "none"}, "notes_on_the_results": {"notes": ["The remaining notes are on the crystal's structure and ground state.", "The crystal lies 9 meV per atom above another structure of this formula, a measured one (COD 1548551) in space group P2_1/c."]}, "run_times": {"this_property": ["Our DFT code, r²SCAN DFPT permittivity and Born charges with their ground state (20 atoms, 48 k-points, further k-points of its own for the field's response): 8 s on 16 vCPUs (AMD EPYC).", "Our DFT code, r²SCAN DFPT permittivity and Born charges with their ground state (2 atoms, 9×9×9 k-mesh, 9×9×9 k-mesh for the density and further k-points of its own for the field's response): 3 s on 4 vCPUs (AMD EPYC).", "pydefect, image-charge correction, 2 runs: 2 s each on 4 vCPUs (AMD EPYC).", "Its runs, timed or not, include those on its reference."]}}